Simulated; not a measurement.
{"formula": "Ag2HgI4", "space_group": "P-42m", "property": "large polarons", "method": {"name": "r²SCAN+rVV10, by Fröhlich's model and Feynman's solution of it, from the band masses, the Born charges and the vibrations at Γ, with the response to a field in r²SCAN", "program": "dft", "known_error": "In our tests on six simple semiconductors and halides, the electrons' coupling lay within 20% of the value that follows from measurements in five (listed by Devreese, arXiv:cond-mat/0004497) and was half of it in CuCl (whose measured phonon we took from memory), and holes, edges of d or f bands and compounds of Pb, Bi or Po weren't tested."}, "notes": ["Spin–orbit coupling is left out. Where an edge is made of the levels of Hg or I, other than s levels, it can change that carrier's mass severalfold, and the other values change with the mass.", "Masses are in electron masses, at the polar phonons' energy from each band edge, and α is the Fröhlich coupling. The model leaves out short-range forces, which can trap a carrier whatever its α.", "The remaining notes are on the crystal's structure and ground state.", "r²SCAN+rVV10 puts Cu's and Ag's filled d levels too high, so such a compound's gap is typically 1 to 2 eV too narrow, and can close.", "With spin–orbit coupling a gap in r²SCAN+rVV10 is usually too narrow, so it needn't be nearer the real one than the gap without."], "caution": "Some of these results are doubtful; see the notes after them.", "values": {"electron_frohlich_coupling": null, "electron_polaron_binding_meV": null, "electron_polaron_mass_m_e": null, "hole_frohlich_coupling": null, "hole_polaron_binding_meV": null, "hole_polaron_mass_m_e": null, "mean_longitudinal_polar_phonon_meV": null}, "structure": {"cell": {"a": 6.369, "c": 6.322}, "sites": [["Ag", "2e", 0.5, 0, 0], ["Hg", "1b", 0.5, 0.5, 0.5], ["I", "4n", 0.2319, 0.2319, 0.2668]], "relaxed_in": "r²SCAN+rVV10", "starting_structure": "a calculated one from the Materials Project"}, "ground_state": {"method": "r²SCAN+rVV10", "program": "dft", "energy_above_hull_meV_per_atom": 9, "magnetic_order": "none"}, "notes_on_the_results": {"notes": ["A polar vibration is so soft that the coupling depends on small errors in the forces. The lowest polar one lies at 20 cm⁻¹, and its kinetic energy is 38% I, 34% Ag and 29% Hg. Adding (2.5 meV)² to the square of each vibration's energy changes the coupling by more than our limit of 8%.", "ε∞ is 5.20 and ε₀ is 8.96, and 1/ε∞ − 1/ε₀, as a mean over directions, is 0.0807. The longitudinal polar modes that screen most lie between 3 and 16 meV. One mean stands for them only roughly. Of all this, only ε∞ counts as a value.", "Electrons, at Γ: the conductivity mass is 0.25, and α uses ⟨√m⟩² = 0.25. Summed over the polar modes, α is 1.62, and with a mean phonon of 9 meV the length √(ħ/2mω) is 40.6 Å. The polaron is bound by 15.5 meV, and its mass is 0.33. None of these numbers for the electrons counts as a value, since they rest on that soft vibration, and since in r²SCAN+rVV10 another valley at A, or a flat stretch of the band, lies within 0.05 eV of their edge, and the model leaves that out.", "Holes, at Γ: the conductivity mass is 1.1, and α uses ⟨√m⟩² = 0.95, over 3 bands. Summed over the polar modes, α is 3.18, and with a mean phonon of 9 meV the length √(ħ/2mω) is 20.6 Å. The polaron is bound by 31.3 meV, and its mass is 2.4. With the band's anisotropy, the coupling is taken to add to the polaron's mass as α = 3.51 would in a round band. The bands' mixing, which is left out, would make the polaron heavier. By direction and band, the masses run from about 0.26 to 4.6 or more, so one mass stands for them only roughly. None of these numbers for the holes counts as a value, since they rest on that soft vibration.", "The lowest vibration at Γ, at 20 cm⁻¹, is too near zero to tell whether the crystal would distort.", "With so narrow a calculated gap, ε∞ and a light band's mass can be far off, and the polarons' values with them."]}, "run_times": {"this_property": ["r²SCAN+rVV10 finite-difference Γ-point phonons with their ground state (7 atoms, 5×5×5 k-mesh): 42 s on 16 vCPUs (AMD EPYC).", "r²SCAN+rVV10 finite-difference Γ-point phonons with their ground state (7 atoms, 360 k-points): 11 min on 4 vCPUs (Intel Xeon Platinum 8259CL).", "r²SCAN DFPT permittivity and Born charges with their ground state (7 atoms, 5×5×5 k-mesh, further k-points of its own for the field's response): 89 s on 4 vCPUs (Intel Xeon 6975P-C).", "r²SCAN+rVV10 single point with band energies, 6 runs (7 atoms, 36 k-points): from 17 s (bands at 9 k-points) to 36 s (bands at 49 k-points) on 4 vCPUs (Intel Xeon), summing to 2.1 min.", "Together these used 69 vCPU-minutes."]}}